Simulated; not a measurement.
{"formula": "Rb2BiPuO6", "space_group": "Fm-3m", "property": "Bader charges", "method": {"name": "r²SCAN+U (U = 1 eV on Pu), with Bader's analysis of the density", "program": "our DFT code", "known_error": "In our tests on over 100 crystals, our DFT code's and VASP's mean charges of an element differed by 0.01 e in the median, and by about 0.3 e at most, in perchlorates, where our DFT code's match a calculation with all the electrons."}, "notes": ["A Bader charge is not an oxidation state: in a salt it's usually smaller, and in an alloy it also counts how the atoms share the space.", "Our own script averages the atoms' charges, and gives any maximum of the density on a bond between two like atoms of a non-metal or metalloid to those atoms.", "The values leave out spin–orbit coupling.", "The remaining notes are on the crystal's structure and ground state.", "With spin–orbit coupling a gap in r²SCAN+U is usually too narrow, so it needn't be nearer the real one than the gap without.", "r²SCAN+U can choose the wrong magnetic order, or give one to a crystal that really has none."], "caution": "The crystal's structure or ground state is in some doubt; see the notes after the results.", "structure": {"cell": {"a": 8.679}, "sites": [["Rb", "8c", 0.25, 0.25, 0.25], ["Bi", "4a", 0, 0, 0], ["Pu", "4b", 0.5, 0.5, 0.5], ["O", "24e", 0.2673, 0, 0]], "relaxed_in": "r²SCAN+U (U = 1 eV on Pu)", "starting_structure": "a calculated one from the Alexandria database"}, "values": {"mean_charges_e": {"Rb": 0.85, "Bi": 2.07, "Pu": 2.73, "O": -1.08}, "mean_basin_volumes_Å3": {"Rb": 22.6, "Bi": 16.9, "Pu": 13.1, "O": 14.7}}, "ground_state": {"method": "r²SCAN+U", "program": "our DFT code", "energy_above_hull_meV_per_atom": 20, "magnetic_order": "antiferromagnetic"}, "notes_on_the_results": {"notes": ["The remaining notes are on the crystal's structure and ground state.", "The ground state's moments on plutonium are the spins alone, without the orbital moments that spin–orbit coupling brings. The real moments on plutonium, and their order, may be quite different, or they may vanish."]}, "run_times": {"this_property": ["Our DFT code, r²SCAN+U single point with Bader charges (20 atoms, 108 k-points, spin-polarised): 25 s on 16 vCPUs (AMD EPYC)."]}}